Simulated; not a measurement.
{"title": "Infrared bands before and after a step. First ligand exchange, on hydroxylated monoclinic ZrO₂(-111), with 4.5 bridging OH per nm²: SiMe₃(NMe₂) binds at O–H and loses NMe₂ as HNMe₂", "sort": "first ligand exchange", "process": "Steps of this sort occur in an inhibitor's adsorption for area-selective deposition. These molecules and this surface are one of many combinations that were calculated for comparison, and need not be a working process.", "equation": "O–H* + SiMe₃(NMe₂) → O–SiMe₃* + HNMe₂", "notation": "A star marks what is bound to the surface. Me is methyl and NMe₂ is dimethylamido.", "surface": "hydroxylated monoclinic ZrO₂(-111), with 4.5 bridging OH per nm²", "molecules": ["SiMe₃(NMe₂), (dimethylamino)trimethylsilane (DMATMS)", "HNMe₂, dimethylamine"], "series": [{"series": "on several surfaces: SiMe₃(NMe₂) binds at X–H and loses NMe₂ as HNMe₂", "what_changes": "the surface", "here": "hydroxylated monoclinic ZrO₂(-111), with 4.5 bridging OH per nm²"}, {"series": "on hydroxylated monoclinic ZrO₂(-111), with 4.5 bridging OH per nm²: a precursor of Si binds at O–H and loses NMe₂ as HNMe₂", "what_changes": "the rest of the precursor", "here": "SiMe₃(NMe₂)"}], "method": {"structures": "The slab was cut from the bulk crystal, with 3 trilayers, of which the lowest is held. Water was split on it, at places that were sought with the learned potential PET-MAD and ranked in r²SCAN+rVV10. Its back has the same ending, which is held too. The cell has r²SCAN+rVV10's own lattice constants. Every OH bridges two Zr, whereas half of those on the like face of HfO₂ are terminal, so the two differ in their sites as well as their cation. A learned potential (or in a few steps a rule) proposed the step's product, and r²SCAN+rVV10 in our DFT code relaxed it and the surface before the step. Lower forms may exist. The periodic cell is 11.97 by 12.18 Å at 114°, with about 10 Å of vacuum along z. For this record each method relaxed all but the 45 held atoms again, in that same cell, by our quasi-Newton optimiser on VASP's forces, to 0.015 eV/Å unless a doubt says otherwise.", "dft": "Plane-wave PAW DFT in VASP 6.6.1, with a cutoff of 520 eV, the Γ point alone, Gaussian smearing of 0.01 eV, a dipole correction, and no spin unless a note says so. A value is r²SCAN+rVV10's unless it names another method.", "vibrations": "Each method's force constants are from central differences of its forces, at ±0.03 Å, or ±0.015 Å for an H on C, N, O, F or another H. Only the atoms whose positions are listed move: the added and the reacting groups, some other groups whose bond to H the step stretches, shortens or turns, and some of the atoms that hold them. The others are held in place, and atoms that a translation of the slab relates share their constants.", "bands": "A band gathers nearby modes with one assignment, and gives their summed intensity and their mean wavenumber, weighted by the intensities of r²SCAN+rVV10's modes. Another method's modes, and those with every moving H replaced by D, are matched by overlap, and left out where that is poor. Modes under 300 cm⁻¹ aren't given, nor the slab's own, nor most that are dark because like groups move out of phase. A band's coupling is the kinetic energy that the held neighbours would have as free masses, as a share of its own. It's stated from 4%, where the band is less sure, and the band is left out from 8%, or from 30% for a ligand's own motion. Some that are given still lie among the slab's own phonons, and would mix with them.", "assignments": "Our code makes the assignments, by each bond's share of the potential energy and the bends' kinetic energies. Shares are rough for bends, and for bonds in a ring or a bridge, so a name with a share under half is unsure too. “On” lists a group's bonded neighbours, and a dash says nothing of a bond's order. Symmetric and antisymmetric compare a bridge's bonds to like atoms, and otherwise the like bonds of the atom that is named first. A skeletal bend changes the directions of the named atom's bonds to heavy atoms. Its share is scaled down above 1100 cm⁻¹, where such motion is mostly recoil. A force constant is the Cartesian one between the bond's two atoms, along the bond, and not a valence one.", "intensities": "An intensity is the usual double-harmonic one, per mole of cells, for only the named directions of the field. The normal one is from the slope of the whole cell's dipole, so it includes the slab's screening, and is that for a field in the vacuum. That slope is found from the forces in fields of ±0.1 V/Å in PBEsol, and otherwise from the displacements. The in-plane one sums both directions, from PBEsol's Born charges by perturbation theory, with no dipole correction. These are rough on so few k-points, and what their sum misses zero by is taken off the slab's own heavy atoms. ", "anharmonicity": "“With anharmonicity” is an estimate for stretches of H, which takes each bond as a Morse oscillator whose exponent is from DFT's forces at ±0.06 Å, with one exponent for all of a carbon's H. It's rough for hydrogen-bonded groups."}, "known_errors": ["Against 27 measured bands of groups on oxides and nitrides, mostly as powders or films, r²SCAN+rVV10's wavenumbers (with anharmonicity for stretches of H, and otherwise harmonic) are a median 1.5% off, or 27 cm⁻¹, with 11 too high. 25 are within 6%, and the worst is 9% off. Of 24 differences of 20 cm⁻¹ or more between like bands, 19 have the right sign, and their median error is 60%. 2 more measured bands couldn't be matched with a calculated one. 1 hadn't finished, and couldn't turn the verdict. That missed our marks, which were a median of 2.5%, nine in ten within 6%, four signs in five, and differences to 50%.", "Intensities weren't checked on surfaces. In 21 measured bands of 8 small gases, r²SCAN+rVV10's are a median 18% off, and lie between 0.7 and 1.6 times the measured ones, which are themselves unsure by 10 to 20%.", "The former's intensities of over 10 km/mol changed by a median of under 1% (at most 87%).", "The former's intensities of over 10 km/mol changed by a median 3% (at most 25%).", "Wavenumbers are unscaled, and are for this one structure at rest, with its periodic images moving in phase. Overtones, Fermi resonances, line widths, temperature, other conformers and sites, and coupling to groups that are held are all left out."], "before_the_step": {"moving_atoms": "HO", "modes_given": "2 of 6", "bands": [{"assignment": "O–H stretch of OH on two Zr", "at": "O115", "modes": 1, "harmonic_per_cm": {"r²SCAN+rVV10": 3777, "rev-vdW-DF2": 3652, "PBEsol": 3668}, "with_anharmonicity_per_cm": 3590, "harmonic_with_D_per_cm": 2748, "bond_Å": {"r²SCAN+rVV10": 0.964, "rev-vdW-DF2": 0.974, "PBEsol": 0.975}, "force_constant_eV_per_Å2": 48.6}, {"assignment": "bend of OH on two Zr", "at": "O115", "modes": 1, "harmonic_per_cm": {"r²SCAN+rVV10": 767, "rev-vdW-DF2": 753, "PBEsol": 760}, "harmonic_with_D_per_cm": 568}], "strongest_left_out_for_their_coupling": ["bend of OH on two Zr", "antisymmetric Zr–O stretch of OH on two Zr", "symmetric Zr–O stretch of OH on two Zr"], "agreement": "rev-vdW-DF2's wavenumbers lie a mean 2.6% below r²SCAN+rVV10's. PBEsol's wavenumbers lie a mean 1.9% below r²SCAN+rVV10's.", "positions_Å": "O115 1.06 9.97 14.52; H121 1.57 10.59 15.05"}, "after_the_step": {"moving_atoms": "Zr₂SiC₃H₉O", "modes_given": "27 of 48", "bands": [{"assignment": "antisymmetric C–H stretch of CH₃ on Si", "at": "C128 C132 C136", "modes": 6, "harmonic_per_cm": {"r²SCAN+rVV10": 3089, "rev-vdW-DF2": 3004, "PBEsol": 3031}, "range_per_cm": [3075, 3104], "with_anharmonicity_per_cm": 2961, "harmonic_with_D_per_cm": 2284, "normal_intensity_km_per_mol": {"r²SCAN+rVV10": 22, "rev-vdW-DF2": 20, "PBEsol": 9.8}, "in_plane_intensity_km_per_mol": {"PBEsol": 16}, "bond_Å": {"r²SCAN+rVV10": 1.095, "rev-vdW-DF2": 1.103, "PBEsol": 1.104}, "force_constant_eV_per_Å2": 29.9}, {"assignment": "symmetric C–H stretch of CH₃ on Si", "at": "C128 C132 C136", "modes": 3, "harmonic_per_cm": {"r²SCAN+rVV10": 3000, "rev-vdW-DF2": 2924, "PBEsol": 2938}, "range_per_cm": [2998, 3008], "with_anharmonicity_per_cm": 2872, "harmonic_with_D_per_cm": 2156, "normal_intensity_km_per_mol": {"r²SCAN+rVV10": 1.5, "rev-vdW-DF2": 2.1, "PBEsol": 2.3}, "in_plane_intensity_km_per_mol": {"PBEsol": 7.4}, "bond_Å": {"r²SCAN+rVV10": 1.095, "rev-vdW-DF2": 1.104, "PBEsol": 1.105}, "force_constant_eV_per_Å2": 29.8}, {"assignment": "antisymmetric deformation of CH₃ on Si", "at": "C128 C132 C136", "modes": 6, "harmonic_per_cm": {"r²SCAN+rVV10": 1445, "rev-vdW-DF2": 1405, "PBEsol": 1381}, "range_per_cm": [1427, 1461], "harmonic_with_D_per_cm": 1042, "normal_intensity_km_per_mol": {"r²SCAN+rVV10": 6.2, "rev-vdW-DF2": 5.8, "PBEsol": 7.5}, "in_plane_intensity_km_per_mol": {"PBEsol": 4.1}}, {"assignment": "umbrella of CH₃ on Si", "at": "C128 C132 C136", "modes": 3, "harmonic_per_cm": {"r²SCAN+rVV10": 1267, "rev-vdW-DF2": 1239, "PBEsol": 1209}, "range_per_cm": [1262, 1276], "by_field_per_cm": {"normal": 1274, "in_plane": 1265}, "harmonic_with_D_per_cm": 1004, "normal_intensity_km_per_mol": {"r²SCAN+rVV10": 18, "rev-vdW-DF2": 17, "PBEsol": 21}, "in_plane_intensity_km_per_mol": {"PBEsol": 86}}, {"assignment": "Si–O stretch of O on Si and two Zr", "at": "O115", "share_percent": 65, "mixed_with": "skeletal bend at Si on three C and O (17%)", "modes": 1, "harmonic_per_cm": {"r²SCAN+rVV10": 903, "rev-vdW-DF2": 867, "PBEsol": 867}, "harmonic_with_D_per_cm": 888, "in_plane_intensity_km_per_mol": {"PBEsol": 1.7}, "bond_Å": {"r²SCAN+rVV10": 1.654, "rev-vdW-DF2": 1.673, "PBEsol": 1.67}, "force_constant_eV_per_Å2": 21.6}, {"assignment": "rock of CH₃ on Si", "at": "C128 C132 C136", "share_percent": 71, "modes": 3, "harmonic_per_cm": {"r²SCAN+rVV10": 855, "rev-vdW-DF2": 837, "PBEsol": 827}, "range_per_cm": [831, 857], "harmonic_with_D_per_cm": 736, "normal_intensity_km_per_mol": {"r²SCAN+rVV10": 1.5, "rev-vdW-DF2": 16, "PBEsol": 2.1}, "in_plane_intensity_km_per_mol": {"PBEsol": 360}}, {"assignment": "rock of CH₃ on Si", "at": "C128 C132 C136", "share_percent": 61, "mixed_with": "antisymmetric Si–C stretch of CH₃ on Si (27%)", "modes": 2, "harmonic_per_cm": {"r²SCAN+rVV10": 757, "rev-vdW-DF2": 742, "PBEsol": 732}, "range_per_cm": [750, 763], "harmonic_with_D_per_cm": 620, "normal_intensity_km_per_mol": {"r²SCAN+rVV10": 0.0, "rev-vdW-DF2": 0.0, "PBEsol": 0.0}}, {"assignment": "antisymmetric Si–C stretch of CH₃ on Si", "at": "C128 C132 C136", "share_percent": 53, "mixed_with": "rock of CH₃ on Si (44%)", "modes": 2, "harmonic_per_cm": {"r²SCAN+rVV10": 684, "rev-vdW-DF2": 666, "PBEsol": 661}, "range_per_cm": [683, 687], "harmonic_with_D_per_cm": 560, "normal_intensity_km_per_mol": {"r²SCAN+rVV10": 0.2, "rev-vdW-DF2": 0.2, "PBEsol": 0.2}, "bond_Å": {"r²SCAN+rVV10": 1.867, "rev-vdW-DF2": 1.879, "PBEsol": 1.872}, "force_constant_eV_per_Å2": 14.6}, {"assignment": "symmetric Si–C stretch of CH₃ on Si", "at": "C128 C132 C136", "modes": 1, "harmonic_per_cm": {"r²SCAN+rVV10": 620, "rev-vdW-DF2": 601, "PBEsol": 608}, "harmonic_with_D_per_cm": 550, "normal_intensity_km_per_mol": {"r²SCAN+rVV10": 0.2, "rev-vdW-DF2": 0.2, "PBEsol": 0.5}, "in_plane_intensity_km_per_mol": {"PBEsol": 0.8}, "bond_Å": {"r²SCAN+rVV10": 1.867, "rev-vdW-DF2": 1.879, "PBEsol": 1.872}, "force_constant_eV_per_Å2": 14.7}], "strongest_left_out_for_their_coupling": ["skeletal bend at Si on three C and O", "skeletal bend at Zr on seven O"], "agreement": "rev-vdW-DF2's wavenumbers lie a mean 2.7% below r²SCAN+rVV10's, and it agrees on the order of 9 of 9 pairs of bands 20 to 200 cm⁻¹ apart. PBEsol's wavenumbers lie a mean 3.2% below r²SCAN+rVV10's, and it agrees on the order of 9 of 9 pairs of bands 20 to 200 cm⁻¹ apart.", "positions_Å": "Zr92 2.19 9.20 12.79; Zr105 -0.68 10.96 13.53; O115 1.07 9.98 14.50; Si127 1.09 9.90 16.16; C128 0.24 8.32 16.68; H129 0.71 7.42 16.26; H130 0.23 8.20 17.77; H131 -0.80 8.35 16.34; C132 2.83 10.02 16.80; H133 2.83 10.04 17.90; H134 3.30 10.94 16.45; H135 3.46 9.19 16.48; C136 0.10 11.36 16.78; H137 0.05 11.35 17.87; H138 -0.94 11.35 16.43; H139 0.56 12.31 16.47"}, "difference_spectrum": {"about": "r²SCAN+rVV10's harmonic spectrum of the moving groups alone, after the step less before, for a field along the normal, with Gaussian lines 20 cm⁻¹ wide at half height. These are its largest peaks above 970 cm⁻¹ that come from the bands given, each as the km/mol of one line of the same height. A band that only shifts makes a loss beside a gain, though one of the two can be too low or too weak to be listed. Gases aren't included. Nor are any groups that were held, whose intensities can change by as much or more, as an adsorbate screens or turns them.", "peaks": [{"per_cm": 3777, "mostly": "O–H stretch of OH on two Zr"}, {"per_cm": 3090, "gain": 17, "mostly": "antisymmetric C–H stretch of CH₃ on Si"}, {"per_cm": 3005, "gain": 1.3, "mostly": "symmetric C–H stretch of CH₃ on Si"}, {"per_cm": 1460, "gain": 4.3, "mostly": "antisymmetric deformation of CH₃ on Si"}, {"per_cm": 1274, "gain": 16, "mostly": "umbrella of CH₃ on Si"}], "held_groups": "By PBEsol's forces in fields of ±0.1 V/Å, and with each bond as a local mode, the held bonds' stretches' summed normal intensity goes from 24 to 23 km/mol for 5 O–H."}, "run_times": ["r²SCAN+rVV10 relaxation in VASP, after a rough warm-up in PBEsol, 3 runs (126 to 138 atoms): 1,442 to 6,983 s each on 32 vCPUs (AMD EPYC, Intel Xeon).", "r²SCAN+rVV10 force constants and dipole derivatives by finite differences in VASP, after a rough warm-up in PBEsol, 5 runs (126 to 138 atoms): 4,394 to 16,038 s each on 32 vCPUs (AMD EPYC, Intel Xeon).", "rev-vdW-DF2 relaxation in VASP, after a rough warm-up in PBEsol, 4 runs (126 to 138 atoms): 1,068 to 15,216 s each on 16 vCPUs (AMD EPYC).", "rev-vdW-DF2 force constants and dipole derivatives by finite differences in VASP, after a rough warm-up in PBEsol, 3 runs (126 to 138 atoms): 5,300 to 13,712 s each on 16 vCPUs (AMD EPYC).", "PBEsol relaxation in VASP, after a rough warm-up in PBEsol, 4 runs (126 to 138 atoms): 790 to 15,540 s each on 16 vCPUs (AMD EPYC).", "PBEsol force constants and dipole derivatives by finite differences in VASP, after a rough warm-up in PBEsol, 3 runs (126 to 138 atoms): 2,049 to 8,911 s each on 16 vCPUs (AMD EPYC).", "PBEsol Born charges by perturbation theory in VASP, after a rough warm-up in PBEsol, 2 runs (126 to 138 atoms): 4,596 to 24,484 s each on 16 vCPUs (AMD EPYC).", "PBEsol forces in two fields along the normal in VASP, after a rough warm-up in PBEsol, 2 runs (126 to 138 atoms): 925 to 1,016 s each on 16 vCPUs (AMD EPYC)."]}